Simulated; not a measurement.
{"formula": "Ba3Tb2P4S16", "space_group": "Pbcn", "property": "the band gap in LAK, TASK, mTASK or HLE17, semilocal stand-ins for a hybrid", "method": {"name": "a meta-GGA made for gaps, starting from the crystal as relaxed in r²SCAN", "program": "VASP 6.6.1", "settings": {"functional": "TASK"}, "run_in": "TASK", "in_general": "Each meta-GGA is self-consistent on the ground state's structure and magnetic order, without spin–orbit coupling. Against measured gaps, our mean signed errors for s–p semiconductors and for insulators over 4.5 eV were: TASK +0.1 and −0.5 eV, mTASK +0.4 and +0.5, LAK −0.2 and −2.4, HLE17 −0.3 and −1.7, and r²SCAN −0.6 and −2.5. All were low for oxides with empty d shells, and TASK averaged −0.7 in oxides and fluorides. VASP gives the levels, and our own scripts find the band edges. Any check in GPAW calls Libxc through a wrapper of our own for LAK and HLE17, and makes some of its PAW files afresh.", "caveats": ["Our PAW files hold the 4f electrons of Tb in the core, as those of a trivalent ion, so its 4f moments and levels are left out unless a method treats that shell by name."]}, "values": {"band_gap_in_TASK_in_eV": 3.37, "excess_of_the_least_direct_gap_over_the_band_gap_in_TASK_in_eV": 0}, "structure": {"cell": {"a": 19.291, "b": 10.359, "c": 12.725}, "sites": [["Ba", "4c", 0, 0.1171, 0.25], ["Ba", "8d", 0.2272, 0.2107, 0.6082], ["Tb", "8d", 0.0735, 0.372, 0.8875], ["P", "8d", 0.1028, 0.4956, 0.1399], ["P", "8d", 0.131, 0.0625, 0.9515], ["S", "8d", 0.017, 0.388, 0.0996], ["S", "8d", 0.0322, 0.1192, 0.9147], ["S", "8d", 0.0688, 0.3204, 0.6691], ["S", "8d", 0.1467, 0.0695, 0.1119], ["S", "8d", 0.1498, 0.1151, 0.3943], ["S", "8d", 0.152, 0.4342, 0.2691], ["S", "8d", 0.1677, 0.4945, 0.5147], ["S", "8d", 0.1918, 0.2076, 0.8865]], "relaxed_in": "r²SCAN", "starting_structure": "a measured one from the Crystallography Open Database"}, "notes_on_the_results": {"notes": ["Band gap in TASK, by VASP, on the structure that r²SCAN gave: 3.37 eV, direct, at a point near k = (0, 0, 0.17). Here k is in the reciprocal axes of the conventional cell.", "Band gap in r²SCAN itself, by our DFT code in the ground state: 2.73 eV, indirect, from Γ to a point near k = (0.06, 0.19, 0.21)."]}, "run_times": {"this_calculation": ["VASP, TASK ground state and band-edge search (100 atoms, 4 k-points): 3.2 h on 60 vCPUs (Intel Xeon)."]}}